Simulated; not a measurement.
{"formula": "Rb2Ni2PuS4", "space_group": "C2/m", "property": "plasma frequency and Fermi velocity", "method": {"name": "r²SCAN", "program": "The DFT code and BoltzTraP2 26.3.1", "known_error": "In our tests on 28 metals, its plasma frequencies missed the measured ones by 13% in the median and were mostly too high, most of all in the magnets Fe and FeSn, at 1.7 and 2.6 times the measured."}, "notes": ["BoltzTraP2 interpolated the bands from 770 irreducible k-points. The sums over the Fermi surface are at 300 K, without spin–orbit coupling. The plasma frequency is Drude's, unscreened. All electrons are taken to have one mean free path λ, which isn't calculated. Correlations that make electrons heavier are left out.", "In reality an actinide's 5f bands are much changed by spin–orbit coupling and by correlation, which are left out, so these figures are only a rough guide wherever those bands reach the Fermi level.", "These are the figures of the magnetic order that is given, and can change much with that order.", "The remaining notes are on the crystal's structure and ground state.", "A partly filled 5f shell has several states in r²SCAN, and a calculation can end in one that is up to 0.1 eV per atom above the lowest, with another gap and another ranking of the magnetic orders. In our tests, r²SCAN's volumes for metals with moments on plutonium ran from 6% too small to 10% too large.", "The ground state's moments on plutonium are the spins alone, without the orbital moments that spin–orbit coupling brings. The real moments on plutonium, and their order, may be quite different, and in many such metals they vanish.", "DFT can miss strong correlation in the 5f bands of plutonium, so the real states at the Fermi level may be quite different.", "r²SCAN can give a metal moments that are too large, or that the real one lacks, and can choose the wrong order."], "caution": "Some of these results are doubtful; see the notes after them.", "values": {"plasma_frequency_eV": 1.07, "rms_fermi_velocity_1e5_m_per_s": 1.68, "resistivity_times_mean_free_path_1e-16_ohm_m2": 81.7, "lowest_plasma_frequency_eV": 0.08, "highest_plasma_frequency_eV": 1.5, "resistivity_times_mean_free_path_along_best_axis_1e-16_ohm_m2": 44.0, "resistivity_times_mean_free_path_along_worst_axis_1e-16_ohm_m2": null, "spin_polarisation_of_current_percent": 100}, "structure": {"cell": {"a": 14.525, "b": 3.948, "c": 7.793, "beta": 109.54}, "sites": [["Rb", "4i", 0.1338, 0, 0.5543], ["Ni", "4i", 0.3154, 0, 0.0135], ["Pu", "2a", 0, 0, 0], ["S", "4i", 0.2002, 0, 0.1536], ["S", "4i", 0.472, 0, 0.2222]], "relaxed_in": "r²SCAN", "starting_structure": "a calculated one from the Alexandria database"}, "ground_state": {"method": "r²SCAN", "program": "dft", "energy_above_hull_meV_per_atom": 36, "magnetic_order": "ferrimagnetic", "kind_of_order_is_decided_in_this_method": false}, "notes_on_the_results": {"notes": ["The plasma frequency is 1.50 eV along b, 1.09 along a and 0.08 normal to the ab plane, with a root mean square of 1.07.", "The resistivity times λ is 44.0 × 10⁻¹⁶ Ω m² along b, 72.0 along a and 9700 normal to the ab plane, with a harmonic mean of 81.7. A product of over 999 isn't given as a value, since it is only rough, and the k-mesh's noise can make it far too low.", "The mean plasma frequency is 1.07 eV for the majority spin and 0.00 eV for the minority spin, which add in squares. In these sums the two spins have 0.37 and 0.00 states per eV and atom. With one relaxation time, the current's spin polarisation is 100%, in favour of the majority spin.", "A plasma frequency under 0.2 eV may be mostly the k-mesh's noise.", "The remaining notes are on the crystal's structure and ground state.", "The magnetic order is undecided, since the lowest states are too close to rank with confidence.", "Spin–orbit coupling takes the ground state's density of states at the Fermi level from 0.39 to 0.47 per eV per atom."]}, "run_times": {"this_property": ["r²SCAN single point with band energies, 6 runs (9 atoms, 480 k-points, spin-polarised): from 37 s (bands at 121 k-points) to 1.7 min (bands at 320 k-points) on 16 vCPUs, summing to 6.8 min.", "BoltzTraP2, band interpolation and Boltzmann transport, 3 runs (9 atoms, 8 bands): from 3 s (121 irreducible k-points) to 4 s (770 irreducible k-points) on 4 vCPUs (Intel Xeon), summing to 10 s.", "Together these used 1.8 vCPU-hours."]}}